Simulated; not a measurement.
{"formula": "K3Ag3Sb2", "space_group": "R-3m", "property": "spin–orbit splittings at the band edges", "method": {"name": "r²SCAN with spin–orbit coupling", "program": "dft", "known_error": "In our tests on 11 semiconductors with no atom heavier than tellurium, r²SCAN's split-off energies were typically 5% under the measured ones (in Carrier and Wei, arXiv:cond-mat/0403409), while its gaps are usually too narrow, and its spin splittings have had only one test against measurement (Sakano et al., arXiv:1205.3005)."}, "notes": ["The bands, and so the gap, were made self-consistent with spin–orbit coupling, with no atom moved.", "The crystal has an inversion, which with time reversal keeps every level twofold, so no band's spins are split.", "Coordinates of k are in the reciprocal axes of the conventional cell.", "The remaining notes are on the crystal's structure and ground state.", "The gap in r²SCAN+rVV10 is typically 20 to 30% too narrow, by our tests.", "With spin–orbit coupling a gap in r²SCAN+rVV10 is usually too narrow, so it needn't be nearer the real one than the gap without."], "values": {"r²SCAN_gap_without_the_coupling_eV": 1.38, "r²SCAN_gap_with_the_coupling_eV": 1.26, "valence_top_at": "zone-boundary point k = (0, 0, 1.5)", "conduction_bottom_at": "zone-boundary point k = (0, 0, 1.5)", "valence_spin_splitting_meV": 0, "valence_spin_splitting_coefficient_α_eV_Å": 0, "conduction_spin_splitting_meV": 0, "conduction_spin_splitting_coefficient_α_eV_Å": 0}, "structure": {"cell": {"a": 6.077, "c": 22.589}, "sites": [["K", "3a", 0, 0, 0], ["K", "6c", 0, 0, 0.4135], ["Ag", "9d", 0.5, 0, 0.5], ["Sb", "6c", 0, 0, 0.2585]], "relaxed_in": "r²SCAN+rVV10", "starting_structure": "a calculated one, made by putting other elements into a structure from the Materials Project or the Crystallography Open Database and relaxing it with the learned potential PET-OMat"}, "ground_state": {"method": "r²SCAN+rVV10", "program": "dft", "energy_above_hull_meV_per_atom": 0, "magnetic_order": "none"}, "notes_on_the_results": {"notes": ["Without the coupling, neither edge is a threefold level that lies clear of the other bands, so no split-off energy is given."]}, "run_times": {"this_property": ["r²SCAN single point, 2 runs (8 atoms): 8 s (49 k-points) and 14 s (196 k-points) on 4 vCPUs (Intel Xeon).", "r²SCAN single point with band energies, 2 runs (8 atoms, 49 k-points): 10 s (bands at 12 k-points) and 16 s (bands at 48 k-points) on 4 vCPUs (Intel Xeon).", "r²SCAN+SOC single point with band energies (8 atoms, 49 k-points, with a search for the band edges over many further k-points): 5 s on 16 vCPUs (AMD EPYC).", "Together these used 4.5 vCPU-minutes."]}}